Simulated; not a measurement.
{"formula": "GeNb2O6", "space_group": "R3m", "property": "spin–orbit splittings at the band edges", "method": {"name": "r²SCAN with spin–orbit coupling", "program": "dft", "known_error": "In our tests on 11 semiconductors with no atom heavier than tellurium, r²SCAN's split-off energies were typically 5% under the measured ones (in Carrier and Wei, arXiv:cond-mat/0403409), while its gaps are usually too narrow, and its spin splittings have had only one test against measurement (Sakano et al., arXiv:1205.3005)."}, "notes": ["The bands, and so the gap, were made self-consistent with spin–orbit coupling, with no atom moved.", "Coordinates of k are in the reciprocal axes of the conventional cell.", "The remaining notes are on the crystal's structure and ground state.", "The gap in r²SCAN is typically 20 to 30% too narrow, by our tests."], "caution": "The crystal's structure or ground state is in some doubt; see the notes after the results.", "structure": {"cell": {"a": 10.513, "c": 11.497}, "sites": [["Ge", "3a", 0, 0, 0], ["Ge", "3a", 0, 0, 0.2375], ["Ge", "3a", 0, 0, 0.5761], ["Nb", "18c", 0.0156, 0.3389, 0.1217], ["O", "9b", 0.0839, 0.9161, 0.1143], ["O", "9b", 0.155, 0.845, 0.7712], ["O", "9b", 0.1826, 0.8174, 0.4978], ["O", "9b", 0.2366, 0.7634, 0.1602], ["O", "18c", 0.0503, 0.3803, 0.9675]], "relaxed_in": "r²SCAN", "starting_structure": "a guess, made by putting other elements into another crystal's structure, and relaxing or resizing it with learned potentials"}, "values": {"r²SCAN_gap_without_the_coupling_eV": 2.23, "r²SCAN_gap_with_the_coupling_eV": 2.21, "valence_top_at": "near k = (0.25, 0.25, 0.37)", "conduction_bottom_at": "near k = (0.33, 0.33, 0)", "valence_spin_splitting_meV": 4, "conduction_spin_splitting_meV": 24}, "ground_state": {"method": "r²SCAN", "program": "dft", "energy_above_hull_meV_per_atom": 75, "magnetic_order": "none"}, "notes_on_the_results": {"notes": ["Without the coupling, neither edge is a threefold level that lies clear of the other bands, so no split-off energy is given.", "Spins at the valence edge: the band's two branches lie 4.0 meV apart. The edge lies 0.186 Å⁻¹ from the zone-boundary point k = (0.5, 0, 0.5), where time reversal makes them meet, and 7.5 meV higher than the band there. That is more than the splitting, so the edge has been moved by something else, and no linear coefficient describes it.", "Spins at the conduction edge: the band's two branches lie 24 meV apart. The edge lies 0.199 Å⁻¹ from the zone-boundary point k = (0.5, 0.5, 0), where time reversal makes them meet, and 47 meV lower than the band there. That is more than the splitting, so the edge has been moved by something else, and no linear coefficient describes it. Close to that point the band's branches part by 2αk, with α of 0.11 eV Å along [1 1 0], 0.05 along [1 −1 0], and next to nothing at right angles to both, which doesn't count as the edge's.", "The remaining notes are on the crystal's structure and ground state.", "Another structure of this formula, one built by analogy with a form of SnNb₂O₆, in space group Cc, lies 57 meV per atom below the crystal."]}, "run_times": {"this_property": ["r²SCAN+SOC single point with band energies (27 atoms, 32 k-points, with a search for the band edges over many further k-points): 78 s on 16 vCPUs (AMD EPYC)."]}}